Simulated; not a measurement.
{"material": "Pnma NiSi(111) on I4/mmm ZrH₂(101)", "family": "joints between two conductors", "design": {"substrate": "ZrH2", "film": "NiSi", "fit": 1}, "method": "One abrupt interface between two stoichiometric slabs in vacuum, at 0 K, with the film strained to the substrate. Indices are on the axes of each space group's standard setting. Each crystal was relaxed beforehand in r²SCAN+rVV10 in VASP. The learned potential PET-MAD ranked its faces and endings, and with D3 chose the arrangement, and but for magnetic metals and some other magnets set the film's thinning and inner displacements and each slab's far face, which DFT holds as they are. r²SCAN+rVV10 in our DFT code (PAW, 480 eV, dipole correction) relaxed up to 6 Å on each side of the interface, and the same atoms of each slab alone, for up to three pairs of endings. The values are those of the pair with the highest work of separation less the cost of its two cuts, which is the potential's less what the bare slabs gain in DFT.", "check_against_measurements": {"summary": "The works were compared with published values for 30 pairs. The 6 pairs of solid elements, whose values rest on estimated surface energies, were 0.27 J/m² off (root mean square), but the 24 of a metal on a carbide, nitride or boride, mostly measured as liquid drops and then raised by 28% (the median by which the solid metals' calculated surface energies exceed their liquids' measured surface tensions), were 1.3 J/m² too high on average, and their differences hardly beat predicting none (1.15 against 1.26 J/m²). The work functions of 41 faces, nearly all of elements, were 0.31 eV off, and 0.11 eV too low on average. Works between other compounds, and the distance, are unchecked. About a fifth of the library was added after this comparison: most of its magnets, ordered alloys and semimetals, every crystal of over 24 atoms, and those with Pr, Nd or a noble gas.", "properties": {"work of separation": {"bar": "missed, with an error in a change of 1.18 J/m², against a bar of 0.45 and 1.44 for predicting no change", "least_change_taken_as_resolved": "1.45 J/m²"}, "contact potential": {"bar": "missed, with an error in a change of 0.41 eV, against a bar of 0.30 and 0.82 for predicting no change", "least_change_taken_as_resolved": "0.45 eV"}}}, "warnings": ["Nothing tests how far the two crystals would react in time, or whether this interface could be grown. Other faces, endings or oxygen contents can give very different values."], "substrate": {"formula": "ZrH2", "space_group": "I4/mmm", "lattice_lengths_A": [3.508, 3.508, 4.443], "face": "(101)", "cells_in_the_ending": 1, "outer_planes_before_relaxing": "H, Zr at 0.7 Å, H at 1.4 Å, H at 2.8 Å", "on_the_relaxed_bare_face": "each element's outermost atom lies at a depth of 0.0 Å for H and 0.9 Å for Zr", "bare_work_function_eV": 3.81}, "film": {"formula": "NiSi", "space_group": "Pnma", "lattice_lengths_A": [5.109, 3.329, 5.567], "face": "(111)", "cells_in_the_ending": 1, "outer_planes_before_relaxing": "Ni₂, NiSi at 1.1 Å, NiSi₂ at 1.4 Å, Si at 1.8 Å", "on_the_relaxed_bare_face": "each element's outermost atom lies at a depth of 0.0 Å for Ni and 0.7 Å for Si", "note": "The lattice lengths are the unstrained crystal's, and the bare levels the strained film's.", "bare_work_function_eV": 4.53}, "fit": "2 cells of NiSi(111) on 8 of ZrH₂(101), with [01-1] along [11-1], in 79.4 Å² and 176 atoms; the film is strained by +4.7% and −0.1% in the plane and −1.0% along its normal", "values": {"work_of_separation_J_per_m2": 2.86, "shortest_distance_across_A": 1.63, "contact_potential_eV": 0.72}, "standard_errors": {}, "definitions": {"work_of_separation_J_per_m2": "The energy to part the interface into two relaxed slabs, with the film still strained.", "shortest_distance_across_A": "The shortest distance between an atom of the substrate and one of the film.", "contact_potential_eV": "The film's work function less the substrate's, on the bare faces that join."}, "search": ["the learned potential PET-MAD, with D3's dispersion, relaxed 48 placings of 3 pairs of endings, and has a work of separation of 3.13 J/m² for this one", "ZrH₂ ends, before relaxing and in one cell of its face, in H, Zr at 0.7 Å, H at 1.4 Å, H at 2.8 Å", "NiSi ends, before relaxing and in one cell of its face, in Ni₂, NiSi at 1.1 Å, NiSi₂ at 1.4 Å, Si at 1.8 Å"], "other_endings": ["in the same DFT with NiSi ending in Ni, NiSi at 0.8 Å, NiSi₂ at 1.2 Å, Si at 1.5 Å (the cut goes through a plane of Ni₂, and leaves it partly filled, with Ni), which ranks 0.20 J/m² behind: contact potential +0.99 eV and work of separation 2.58 J/m², with a bare work function of 4.80 eV for NiSi and Ni–H nearest across (its joined cell's furthest atom, of Ni, moved 0.42 Å)", "in the same DFT with NiSi ending in NiSi, NiSi₂ at 0.4 Å, Si at 0.8 Å, Ni₂ at 1.6 Å, which ranks 0.37 J/m² behind: contact potential +0.99 eV and work of separation 2.49 J/m², with a bare work function of 4.80 eV for NiSi and Ni–H nearest across (its joined cell's furthest atom, of Zr, moved 0.45 Å)"], "bonding": "shortest distance across 1.63 Å (Ni–H, the film's atom first); contacts within 1.17 times their covalent radii and 0.7 Å of both atoms' shortest: Ni–H 5.0 per nm² at 1.63–1.80 Å, Ni–Zr 7.6 per nm² at 2.66–3.27 Å, Si–Zr 12.6 per nm² at 2.78–3.16 Å", "structure": {"cell_A": [[-6.66, 0.0, 0.0], [2.599, -11.928, 0.0], [0.0, 0.0, 35.84]], "symbols": "H Zr H H Zr H H Zr H H Zr H H Zr H H Zr H H Zr H H Zr H H Zr H H Zr H H Zr H H Zr H H Zr H H Zr H H Zr H H Zr H H Zr H H Zr H H Zr H H Zr H H Zr H H Zr H H Zr H H Zr H H Zr H H Zr H H Zr H H Zr H H Zr H H Zr H H Zr H H Zr H Si Ni Si Si Ni Si Ni Ni Si Ni Si Si Ni Si Ni Ni Si Ni Si Si Ni Si Ni Ni Si Ni Si Si Ni Si Ni Ni Si Ni Si Si Ni Si Ni Ni Si Ni Si Si Ni Si Ni Ni Si Ni Si Si Ni Si Ni Ni Si Ni Si Si Ni Si Ni Ni Si Ni Si Si Ni Si Ni Ni Si Ni Si Si Ni Si Ni Ni", "substrate_atoms": 96, "positions_from_the_learned_potential_A": [[-1.28, -7.46, 6.9], [-2.92, -6.45, 7.77], [0.22, -8.39, 8.43], [-3.14, -6.31, 9.8], [-0.0, -8.26, 10.55], [-1.67, -7.22, 11.24], [-0.15, -8.12, 12.64], [-1.82, -7.13, 13.35], [-3.47, -6.12, 14.09], [-1.87, -7.14, 15.48], [-1.99, -9.16, 16.27], [-0.38, -8.05, 16.77], [-2.77, -4.48, 6.9], [-4.4, -3.47, 7.77], [-1.27, -5.41, 8.43], [-4.62, -3.33, 9.8], [-1.49, -5.27, 10.55], [-3.15, -4.24, 11.24], [-1.63, -5.2, 12.63], [-3.29, -4.16, 13.28], [-4.93, -3.13, 14.0], [-3.32, -4.09, 15.31], [-3.54, -6.16, 16.18], [-1.93, -4.93, 16.38], [-4.25, -1.49, 6.9], [-5.88, -0.49, 7.77], [-2.75, -2.43, 8.43], [-6.11, -0.35, 9.8], [-2.97, -2.29, 10.55], [-4.63, -1.26, 11.24], [-3.11, -2.2, 12.61], [-4.79, -1.16, 13.24], [-6.42, -0.13, 14.03], [-4.87, -1.1, 15.31], [-4.85, -3.03, 16.09], [-3.2, -1.99, 16.39], [-4.61, -7.46, 6.9], [0.41, -6.45, 7.77], [-3.11, -8.39, 8.43], [0.19, -6.31, 9.8], [-3.33, -8.26, 10.55], [-5.0, -7.22, 11.24], [-3.49, -8.14, 12.65], [1.5, -7.13, 13.35], [-0.15, -6.12, 14.15], [1.39, -7.1, 15.45], [1.36, -9.02, 16.33], [-3.58, -8.08, 16.63], [0.56, -4.48, 6.9], [-1.07, -3.47, 7.77], [-4.6, -5.41, 8.43], [-1.29, -3.33, 9.8], [-4.82, -5.27, 10.55], [0.18, -4.24, 11.24], [-4.96, -5.2, 12.63], [0.05, -4.19, 13.3], [-1.59, -3.13, 13.94], [0.05, -4.09, 15.37], [-0.26, -6.05, 16.32], [-5.16, -4.98, 16.51], [-0.92, -1.49, 6.9], [-2.55, -0.49, 7.77], [-6.08, -2.43, 8.43], [-2.78, -0.35, 9.8], [0.36, -2.29, 10.55], [-1.3, -1.26, 11.24], [0.22, -2.23, 12.61], [-1.41, -1.15, 13.23], [-3.08, -0.13, 13.82], [-1.43, -1.06, 15.31], [-1.55, -2.98, 15.98], [0.14, -2.06, 16.62], [0.2, -10.44, 6.9], [-1.43, -9.43, 7.77], [1.7, -11.38, 8.43], [-1.66, -9.29, 9.8], [1.48, -11.24, 10.55], [-0.18, -10.21, 11.24], [1.34, -11.1, 12.62], [-0.32, -10.06, 13.29], [-1.97, -9.08, 14.11], [-0.35, -10.0, 15.36], [-3.16, -0.09, 15.83], [1.03, -11.03, 16.57], [-3.13, -10.44, 6.9], [1.9, -9.43, 7.77], [-1.63, -11.38, 8.43], [1.67, -9.29, 9.8], [-1.85, -11.24, 10.55], [-3.51, -10.21, 11.24], [-2.01, -11.11, 12.61], [-3.66, -10.09, 13.34], [1.36, -9.07, 14.14], [-3.72, -10.06, 15.44], [-6.47, -0.11, 16.18], [-2.15, -11.1, 16.58], [-2.18, -2.94, 28.94], [-0.15, -1.88, 28.81], [-5.6, -3.82, 28.73], [-0.73, -6.0, 28.7], [-4.11, -1.9, 28.49], [-4.15, -6.49, 28.39], [-3.64, -4.3, 27.66], [-0.89, -4.1, 27.41], [-0.42, -1.75, 26.6], [-0.41, -6.5, 26.4], [-3.75, -2.4, 26.28], [-5.59, -4.51, 26.25], [-4.28, -6.36, 26.04], [-2.27, -5.14, 25.9], [-1.79, -2.86, 25.15], [-5.71, -2.63, 24.88], [-0.62, -6.31, 24.16], [-5.25, -5.08, 23.97], [-1.95, -0.98, 23.81], [-3.74, -3.09, 23.77], [-2.47, -4.95, 23.61], [-0.44, -3.72, 23.42], [0.03, -1.45, 22.72], [-3.88, -1.18, 22.41], [-5.35, -4.91, 21.67], [-3.37, -3.66, 21.49], [-1.98, -5.53, 21.34], [-1.9, -1.78, 21.4], [-0.59, -3.58, 21.14], [-5.3, -2.29, 21.01], [0.02, -5.94, 20.09], [-3.86, -5.75, 19.95], [-3.82, -3.32, 19.28], [-1.8, -2.28, 19.12], [-0.48, -4.06, 18.77], [-1.91, -6.31, 18.85], [-5.75, -2.17, 18.77], [-3.67, -0.89, 18.46], [-5.14, -4.7, 18.1], [-2.55, -4.41, 17.87], [-4.21, -8.91, 28.94], [-2.18, -7.84, 28.81], [-0.97, -9.79, 28.73], [-5.36, -0.04, 28.7], [0.51, -7.86, 28.49], [-2.12, -0.52, 28.39], [0.99, -10.26, 27.66], [-2.92, -10.07, 27.41], [-2.45, -7.71, 26.6], [-5.04, -0.53, 26.4], [0.88, -8.36, 26.28], [-0.96, -10.47, 26.25], [-2.25, -0.4, 26.04], [2.36, -11.1, 25.9], [-3.82, -8.82, 25.15], [-1.08, -8.6, 24.88], [-5.25, -0.34, 24.16], [-0.62, -11.04, 23.97], [-3.98, -6.94, 23.81], [0.89, -9.05, 23.77], [2.16, -10.91, 23.61], [-2.47, -9.68, 23.42], [-2.0, -7.41, 22.68], [0.74, -7.16, 22.42], [-0.96, -10.8, 21.73], [1.13, -9.6, 21.57], [2.32, -11.49, 21.37], [-3.94, -7.6, 21.28], [-2.76, -9.52, 21.12], [-0.66, -8.22, 20.92], [-5.04, -0.0, 20.18], [0.2, -11.92, 20.2], [1.34, -9.26, 19.38], [-3.28, -8.12, 18.95], [-1.67, -10.04, 19.04], [-0.48, -0.4, 19.0], [-0.54, -8.09, 18.61], [1.47, -6.94, 18.47], [0.29, -10.78, 18.06], [-3.72, -10.4, 18.28]], "relaxed_positions_A": [[-1.28, -7.46, 6.9], [-2.92, -6.45, 7.77], [0.22, -8.39, 8.43], [-3.14, -6.31, 9.8], [-0.0, -8.26, 10.55], [-1.67, -7.22, 11.24], [-0.18, -8.11, 12.64], [-1.85, -7.11, 13.38], [-3.5, -6.1, 14.09], [-1.89, -7.12, 15.51], [-2.05, -9.13, 16.31], [-0.43, -8.04, 16.86], [-2.77, -4.48, 6.9], [-4.4, -3.47, 7.77], [-1.27, -5.41, 8.43], [-4.62, -3.33, 9.8], [-1.49, -5.27, 10.55], [-3.15, -4.24, 11.24], [-1.66, -5.19, 12.63], [-3.34, -4.14, 13.29], [-4.98, -3.12, 13.98], [-3.38, -4.08, 15.3], [-3.59, -6.12, 16.2], [-1.96, -4.92, 16.44], [-4.25, -1.49, 6.9], [-5.88, -0.49, 7.77], [-2.75, -2.43, 8.43], [-6.11, -0.35, 9.8], [-2.97, -2.29, 10.55], [-4.63, -1.26, 11.24], [-3.14, -2.18, 12.59], [-4.83, -1.13, 13.26], [-6.46, -0.11, 14.02], [-4.94, -1.09, 15.33], [-4.96, -3.02, 16.08], [-3.29, -1.99, 16.47], [-4.61, -7.46, 6.9], [0.41, -6.45, 7.77], [-3.11, -8.39, 8.43], [0.19, -6.31, 9.8], [-3.33, -8.26, 10.55], [-5.0, -7.22, 11.24], [-3.51, -8.13, 12.65], [1.47, -7.12, 13.37], [-0.17, -6.1, 14.16], [1.35, -7.07, 15.46], [1.3, -8.99, 16.33], [-3.65, -8.05, 16.55], [0.56, -4.48, 6.9], [-1.07, -3.47, 7.77], [-4.6, -5.41, 8.43], [-1.29, -3.33, 9.8], [-4.82, -5.27, 10.55], [0.18, -4.24, 11.24], [-4.99, -5.2, 12.63], [0.01, -4.17, 13.31], [-1.63, -3.11, 13.9], [-0.02, -4.1, 15.39], [-0.27, -6.04, 16.35], [-5.2, -4.97, 16.54], [-0.92, -1.49, 6.9], [-2.55, -0.49, 7.77], [-6.08, -2.43, 8.43], [-2.78, -0.35, 9.8], [0.36, -2.29, 10.55], [-1.3, -1.26, 11.24], [0.19, -2.21, 12.61], [-1.46, -1.12, 13.25], [-3.11, -0.1, 13.83], [-1.52, -1.03, 15.33], [-1.68, -2.97, 15.92], [0.01, -2.06, 16.52], [0.2, -10.44, 6.9], [-1.43, -9.43, 7.77], [1.7, -11.38, 8.43], [-1.66, -9.29, 9.8], [1.48, -11.24, 10.55], [-0.18, -10.21, 11.24], [1.32, -11.08, 12.62], [-0.37, -10.03, 13.31], [-2.0, -9.06, 14.11], [-0.4, -9.98, 15.36], [-3.26, -0.08, 15.87], [0.97, -11.03, 16.61], [-3.13, -10.44, 6.9], [1.9, -9.43, 7.77], [-1.63, -11.38, 8.43], [1.67, -9.29, 9.8], [-1.85, -11.24, 10.55], [-3.51, -10.21, 11.24], [-2.02, -11.1, 12.61], [-3.68, -10.07, 13.37], [1.33, -9.06, 14.13], [-3.78, -10.05, 15.44], [-6.54, -0.1, 16.21], [-2.24, -11.1, 16.64], [-2.16, -2.96, 29.01], [-0.13, -1.9, 28.88], [-5.59, -3.84, 28.81], [-0.72, -6.02, 28.78], [-4.1, -1.91, 28.57], [-4.13, -6.5, 28.46], [-3.62, -4.32, 27.74], [-0.88, -4.12, 27.49], [-0.4, -1.77, 26.68], [-0.39, -6.52, 26.48], [-3.74, -2.42, 26.35], [-5.57, -4.53, 26.32], [-4.27, -6.38, 26.12], [-2.26, -5.16, 25.98], [-1.77, -2.88, 25.23], [-5.69, -2.65, 24.96], [-0.61, -6.33, 24.24], [-5.24, -5.1, 24.05], [-1.94, -1.0, 23.89], [-3.73, -3.1, 23.85], [-2.46, -4.97, 23.69], [-0.43, -3.74, 23.5], [0.03, -1.47, 22.8], [-3.88, -1.2, 22.5], [-5.37, -4.91, 21.73], [-3.39, -3.69, 21.59], [-2.0, -5.53, 21.4], [-1.92, -1.8, 21.43], [-0.6, -3.6, 21.21], [-5.3, -2.28, 21.08], [-0.0, -5.93, 20.13], [-3.89, -5.75, 20.01], [-3.75, -3.29, 19.35], [-1.72, -2.21, 19.11], [-0.44, -4.02, 18.78], [-1.94, -6.3, 18.88], [-5.64, -2.1, 18.82], [-3.6, -0.87, 18.51], [-5.09, -4.63, 18.13], [-2.52, -4.39, 17.9], [-4.19, -8.93, 29.01], [-2.16, -7.86, 28.88], [-0.96, -9.81, 28.81], [-5.34, -0.06, 28.78], [0.53, -7.88, 28.57], [-2.1, -0.54, 28.46], [1.01, -10.28, 27.74], [-2.91, -10.08, 27.49], [-2.43, -7.73, 26.68], [-5.02, -0.55, 26.48], [0.89, -8.38, 26.35], [-0.94, -10.49, 26.32], [-2.24, -0.42, 26.12], [2.37, -11.12, 25.98], [-3.8, -8.84, 25.23], [-1.06, -8.61, 24.96], [-5.24, -0.36, 24.24], [-0.61, -11.06, 24.05], [-3.97, -6.96, 23.89], [0.9, -9.07, 23.85], [2.17, -10.93, 23.69], [-2.46, -9.7, 23.5], [-1.98, -7.42, 22.75], [0.77, -7.17, 22.49], [-0.91, -10.82, 21.8], [1.18, -9.61, 21.63], [2.38, -11.51, 21.45], [-3.9, -7.61, 21.36], [-2.73, -9.54, 21.2], [-0.62, -8.25, 20.98], [-4.96, 0.02, 20.25], [0.31, -11.88, 20.24], [1.29, -9.27, 19.42], [-3.33, -8.1, 19.06], [-1.73, -10.0, 19.05], [-0.38, -0.36, 19.06], [-0.57, -8.07, 18.65], [1.45, -6.9, 18.5], [0.22, -10.73, 18.08], [-3.79, -10.34, 18.26]], "largest_force_eV_per_A": 0.039}, "run_times": ["structure search with the learned potential PET-MAD and D3 (176 atoms): 461 s on 16 vCPUs (AMD EPYC).", "r²SCAN+rVV10 relaxation of a slab in our DFT code, 7 runs (80 to 176 atoms): 83 to 567 s each on 16 vCPUs (AMD EPYC, Intel Xeon).", "r²SCAN+rVV10 single point of a slab in our DFT code, 7 runs (80 to 176 atoms): 76 to 449 s each on 16 vCPUs (AMD EPYC, Intel Xeon)."]}